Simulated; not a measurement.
{"formula": "Rb3V5O14", "space_group": "P31m", "property": "lattice thermal conductivity", "of": {"temperature_K": 300}, "method": {"name": "the phonons' Boltzmann equation with three-phonon, four-phonon and isotope scattering, and wave-like tunnelling between branches, on forces from r²SCAN", "program": "The DFT code, and phono3py 4.13, with our own scripts for the force constants, the four-phonon rates and the isotopes' scattering", "known_error": "In our test of r²SCAN near 300 K on 7 crystals with such strongly damped phonons, it was typically a factor of 1.4 from the measured value, and mostly too low. Our first tests had four-phonon rates from the quartic constants alone. With this record's method, on r²SCAN's or r²SCAN+rVV10's forces from the DFT code, 68 crystals' conductivities near 300 K lay a median of 12% above their measured values, and missed them by a factor of 1.3 on average. Most of those have no molecular ion."}, "notes": ["The conductivity is a mean over directions, for the perfect lattice as it is at 0 K, whether or not that survives to this temperature.", "The force constants were fitted to the forces in 64 randomly displaced supercells, with Born charges found by perturbation theory with r²SCAN.", "The strongest bonds set the cubic forces' share, which says little of a loosely held atom.", "The carriers' medians are weighted by the heat that each mode carries, and that of the free path needn't be the product of the other two. These medians follow whichever modes still carry the heat, so more scattering can raise them.", "The carriers' speed along a direction is only its part that way, and the figures that name no direction are of the mean.", "Branches are counted from the lowest at each wavevector.", "The phonons' mesh has 225 wavevectors, and a listed mode's share of the heat is that of all its equivalent wavevectors together. The modes nearest Γ also stand for the longer waves that the mesh misses, so their shares, and those of the lowest frequencies, depend on the mesh.", "Tunnelling between branches is in the conductivity, and is left out of the shares of the heat and of the medians.", "An element's sites are numbered in the order in which the structure lists them.", "Wavevectors q are in the reciprocal axes of the conventional cell.", "The remaining notes are on the crystal's structure and ground state.", "In our tests on thirteen oxides of pentavalent V, the gap in r²SCAN was from 13% narrower than the measured one to 30% wider, and more often wider."], "caution": "Some of these results are doubtful; see the notes after them.", "values": {"conductivity_W_per_m_K": 1.1, "conductivity_by_axis_W_per_m_K": {"a": 1.4, "b": 1.4, "c": 0.53}, "isotopically_pure_conductivity_W_per_m_K": 1.1, "conductivity_in_100_nm_grains_W_per_m_K": 1.1, "conductivity_by_axis_within_one_100_nm_grain_W_per_m_K": {"a": 1.4, "b": 1.4, "c": 0.47}, "frequency_below_which_heat_is_carried_in_100_nm_grains_cm-1": {"50%": 84, "90%": 670}, "percent_of_heat_by_the_lowest_three_branches_in_100_nm_grains": 42, "lattice_thermal_diffusivity_mm2_per_s": 0.57, "isochoric_heat_capacity_MJ_per_m3_K": 1.97, "heat_carriers": {"median_free_path_nm": null, "median_speed_km_per_s": 2.0, "median_lifetime_ps": null, "percent_of_heat_capacity_that_carries_half_the_heat": null}, "heat_carriers_along_the_best_direction": {"median_speed_km_per_s": 1.5, "median_lifetime_ps": null, "percent_of_heat_capacity_that_carries_half_the_heat": null}, "heat_carriers_along_the_worst_direction": {"median_speed_km_per_s": 1.9, "median_lifetime_ps": null, "percent_of_heat_capacity_that_carries_half_the_heat": null}, "frequency_below_which_heat_is_carried_cm-1": {"50%": 72, "90%": 503}, "percent_of_heat_by_frequency_cm-1": {"0 to 100": 56, "100 to 200": 15, "200 to 300": 10, "300 to 400": 7, "400 to 500": 3, "500 to 600": 1, "600 to 700": 0, "700 to 800": 4, "over 800": 5}, "percent_of_heat_by_branch": {"1": 21, "2": 14, "3": 10, "4": 1, "5": 1, "6": 1, "7 to 66": 52}, "modes_that_carry_the_most_heat": [{"branch": 1, "at": "q = (1/5, 0, 1/9)", "equivalent_wavevectors": 12, "frequency_cm-1": 20, "speed_km_per_s": 2.2, "lifetime_ps": null, "percent_of_heat": null}, {"branch": 3, "at": "q = (0, 0, 1/9)", "equivalent_wavevectors": 2, "frequency_cm-1": 23, "speed_km_per_s": 3.1, "lifetime_ps": null, "percent_of_heat": null}, {"branch": 2, "at": "q = (1/5, 0, 0)", "equivalent_wavevectors": 6, "frequency_cm-1": 24, "speed_km_per_s": 2.5, "lifetime_ps": null, "percent_of_heat": null}, {"branch": 2, "at": "q = (1/5, 0, 1/9)", "equivalent_wavevectors": 12, "frequency_cm-1": 28, "speed_km_per_s": 2.3, "lifetime_ps": null, "percent_of_heat": null}, {"branch": 1, "at": "q = (1/5, 0, 0)", "equivalent_wavevectors": 6, "frequency_cm-1": 22, "speed_km_per_s": 2.4, "lifetime_ps": null, "percent_of_heat": null}, {"branch": 1, "at": "q = (1/5, 0, 2/9)", "equivalent_wavevectors": 12, "frequency_cm-1": 28, "speed_km_per_s": 1.9, "lifetime_ps": null, "percent_of_heat": null}, {"branch": 3, "at": "q = (1/5, 0, 0)", "equivalent_wavevectors": 6, "frequency_cm-1": 45, "speed_km_per_s": 2.7, "lifetime_ps": null, "percent_of_heat": null}, {"branch": 3, "at": "q = (1/5, 0, 1/9)", "equivalent_wavevectors": 12, "frequency_cm-1": 48, "speed_km_per_s": 2.0, "lifetime_ps": null, "percent_of_heat": null}], "heat_capacity_weighted_anharmonic_linewidth_percent_of_frequency": 4.7, "cubic_forces_at_classical_thermal_displacements_percent_of_harmonic": 15, "four_phonon_percent_of_heat_carrying_phonons_scattering": 15, "tunnelling_percent_of_conductivity": 47}, "structure": {"cell": {"a": 8.657, "c": 5.373}, "sites": [["Rb", "3c", 0.3855, 0, 0], ["V", "2b", "1/3", "2/3", 0.4774], ["V", "3c", 0.7701, 0, 0.4939], ["O", "2b", "1/3", "2/3", 0.7801], ["O", "3c", 0.1676, 0, 0.4336], ["O", "3c", 0.7461, 0, 0.789], ["O", "6d", 0.1688, 0.7081, 0.3667]], "relaxed_in": "r²SCAN", "starting_structure": "a measured one from the Crystallography Open Database"}, "ground_state": {"method": "r²SCAN", "program": "dft", "energy_above_hull_meV_per_atom": 0, "magnetic_order": "none"}, "notes_on_the_results": {"notes": ["The isotopes' scattering is by Tamura's formula, with each atom's density of modes from our own sum over 15,151 wavevectors, in place of phono3py's widths.", "The four-phonon rates are our own sum of the golden rule. Beside the quartic constants, their amplitude has the cubic ones in second order, which cancel much of the quartic term where stiff bonds swing.", "Resonances, which the three-phonon rates already count, are subtracted from the four-phonon ones, and a rate that then falls below zero is set to zero.", "In a piezoelectric crystal single modes' lifetimes are sensitive to the dynamical quadrupoles, which are left out. So the listed modes have no lifetimes or shares of the heat, and only the speed is given for the carriers.", "The conductivity would be 10% higher without four-phonon scattering, and unchanged in the relaxation-time approximation.", "Our own correction for the longest sound waves, which phono3py's mesh samples poorly, gives 6% of the conductivity.", "The grains' walls are taken to scatter every phonon. The conductivity in grains includes 0.53 W/(m K) of tunnelling, which was calculated again with the walls' scattering added to the modes' widths. The values by axis within one grain include tunnelling.", "Tunnelling isn't calculated again for the mean values without four-phonon scattering and with one isotope of each element, but is held at 0.53 W/(m K).", "By the fitted force constants, the lowest optical mode at Γ is 54 cm⁻¹, moving the atoms mostly perpendicular to c, with 68% of its kinetic energy on Rb, 22% on O (10% on O2) and 10% on V; and the lowest mode of the waves that double the cell, at L, is 34 cm⁻¹, with 37% of its kinetic energy on O (17% on O2 and 12% on O3), 34% on Rb and 29% on V (28% on V2). Under 40 cm⁻¹ the fit can be off by tens of cm⁻¹, and can hide a weak instability. A mode can be low because its atoms are heavy, so these shares needn't show which atom is held most loosely.", "At 300 K its phonons are strongly damped. Heat then also shifts their frequencies, which is left out, and can change the value by a third or more.", "A separate calculation of its harmonic spectrum, by frozen waves, found no imaginary mode at its own wavevectors."]}, "run_times": {"this_property": ["Drawing of randomly displaced supercells: 3 s on 4 vCPUs (AMD EPYC).", "r²SCAN single point, 68 runs: from 7 s (66 atoms, 4 k-points) to 32 s (110 atoms, 2×2×2 k-mesh) on 16 vCPUs (AMD EPYC), summing to 16 min.", "r²SCAN DFPT permittivity and Born charges with their ground state (22 atoms, 80 k-points, further k-points of its own for the field's response): 24 s on 16 vCPUs (AMD EPYC).", "phono3py and our own script, phonon Boltzmann transport with three-phonon scattering and randomly sampled four-phonon processes, after a fit of force constants to given forces (22 atoms, 225 three-phonon q-points): 11 min on 16 vCPUs (AMD EPYC).", "Together these used 7.3 vCPU-hours."]}}